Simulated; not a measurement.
{"material": "amorphous SiO₂/largely crystalline HfO₂ with an oxide layer of 75% Lu and 25% Gd", "family": "dipole layers between amorphous silica and largely crystalline hafnia", "design": {"dopant": "Lu", "codopant": "Gd", "share": 25}, "added_cations_1e14_per_cm2": {"Gd": 1.81, "Lu": 5.44}, "method": "Learned potentials made this structure. NEP89 quenched the two films, and PET-MAD relaxed them, and then, with every mass set to 25 u, melted the middle of the stack at 5000 K, held it at 3200 K for 4.5 ps, cooled it to 1400 K in 9 ps and then to 100 K, and relaxed it. r²SCAN in VASP at 420 eV (PAW, Γ point, dipole correction) then relaxed it for up to 12 steps, towards 0.12 eV/Å. Atoms tagged 0 stayed where the potentials put them, and those tagged 2 moved as one body. A threshold shift is the vacuum step of a blank, which is the same stack with a layer of HfO₂, less this stack's. The learned potential is poor for open 4f shells, so it melted Y in place of Gd, and only the DFT relaxation tells the two apart. There Gd is trivalent, with its 4f electrons held in the core, so their levels are left out of the gap. Our DFT code has no PAW file of Eu, Gd or Yb with 4f in the core, so VASP calculated these cells. The undoped ones are our DFT code's.", "check_against_measurements": "This method missed its check: for six elements, differences between mean shifts were 0.32 V off, where 0.25 was allowed and predicting no change gives 0.44. That supports a large change's direction, and not its size. The other quantities are unchecked. Measured with Gd alone, in other stacks: about −0.35 V from a cap of unknown dose, though +0.11 V without the gate's silicon overlayer (Caraveo-Frescas et al., Applied Physics Letters, 2012). No measured shift was compared for Lu.", "limits": "There is no silicon channel, gate metal or fixed charge, and the layer was put at the interface by hand. The potentials have no explicit long-range electrostatics. PET-MAD's energies favour large dipoles more than r²SCAN's do, so it probably exaggerates differences between layers. The slab's free faces can set its gap. The melt's height is fixed by an assumed volume for each oxide, which the added thickness mostly repeats.", "note": "This is one small glass. Its step scatters from glass to glass by 0.6 to 1.2 V, depending on the layer, so only the mean of many is a prediction. A state's shares are of its weight inside VASP's PAW spheres, and another division would give other shares.", "zero_of_the_shifts": "The blank only adds HfO₂ to HfO₂, which should shift nothing, yet its vacuum step lies 0.26 ± 0.05 V from that of the stack with no layer, for an unknown cause. So the zero of these shifts is unsure by about that much, and those from the blank were mostly more negative than the measured ones.", "threshold_shift_of_all_cells_V": {"mean": -0.373, "standard_error": 0.072, "cells": 128, "mean_from_the_stack_with_no_layer": -0.108}, "r2SCAN": {"vacuum_step_hafnia_less_silica_eV": -1.17, "slab_gap_eV": 4.211, "highest_filled_state_shares": {"Si": 0.0, "O": 0.91, "Hf": 0.03, "Gd": 0.04, "Lu": 0.02}, "lowest_empty_state_shares": {"Si": 0.0, "O": 0.14, "Hf": 0.85, "Gd": 0.0, "Lu": 0.0}, "threshold_shift_V": -0.524, "largest_force_left_eV_per_angstrom": 0.355, "dopants": {"Gd": {"effective_coordination_number": 4.21, "oxygen_bond_angstrom": 2.222, "share_of_its_oxygens_on_Si": 0.5, "share_of_its_oxygens_on_Hf": 0.25}, "Lu": {"effective_coordination_number": 5.31, "oxygen_bond_angstrom": 2.203, "share_of_its_oxygens_on_Si": 0.32, "share_of_its_oxygens_on_Hf": 0.6}}, "Si_O_Si_bridges": 43, "oxygens_on_one_Si": 10, "O_O_bonds": 0}, "structure_from_the_learned_potentials": {"cell_angstrom": [10.5, 10.5, 29.0], "elements": "Si O O O O O Si O O O O O Si Si O Si O O O Si O O O Si O Si Si Si O O Si Si O Si Si Si O O O Si Si O Si O O Si O O O O O Si O Si O O O O Si O Si O Si O O O O O O O O O O O O O O O Hf Hf O O O O O Hf Hf Hf Hf O O O O O O O Hf O Hf Hf O Hf O Hf Hf O O O O O Hf O O O O O O Hf O O O Hf O O Hf Hf O Hf O O Hf O Hf Hf O Hf O O O O O O Hf Hf Gd O Lu O Lu O O Gd O Lu O O O Lu Lu O O Lu O O", "tags": "11011111001111111000010010000111011000100000100000101010101000101110011111122212122121211121221121222221222111211212211212111112221221221112221111111111111111111111", "positions_angstrom": [[9.569, 2.842, 11.469], [3.544, 7.498, 15.228], [5.498, 1.942, 7.754], [5.73, 7.706, 11.666], [8.147, 2.342, 12.104], [3.69, 7.89, 9.888], [2.544, 6.864, 9.381], [3.008, 2.184, 16.492], [8.62, 5.064, 6.655], [3.021, 6.167, 7.961], [2.789, 1.138, 12.195], [7.019, 5.26, 11.507], [5.002, 8.577, 10.509], [6.762, 1.959, 12.923], [6.349, 6.405, 13.739], [5.874, 6.169, 12.215], [6.525, 3.07, 14.087], [2.45, 4.68, 5.752], [6.457, 4.384, 7.983], [3.416, 8.642, 6.216], [3.221, 0.674, 7.394], [8.278, 5.84, 9.203], [1.993, 8.897, 7.011], [6.089, 3.212, 6.932], [8.799, 7.125, 11.554], [8.752, 9.887, 7.277], [2.376, 6.126, 6.446], [6.188, 8.374, 7.766], [5.011, 3.895, 5.928], [3.839, 1.605, 9.858], [2.917, 5.241, 11.952], [4.194, 1.038, 11.328], [9.232, 0.253, 5.977], [8.454, 5.757, 10.824], [2.963, 6.017, 14.921], [0.744, 7.982, 7.538], [3.233, 3.182, 7.747], [9.786, 8.64, 7.449], [1.132, 7.61, 9.072], [7.53, 5.58, 7.77], [8.826, 3.444, 6.556], [0.48, 1.343, 7.594], [0.002, 1.269, 6.035], [3.533, 9.895, 5.185], [2.271, 5.889, 10.624], [3.462, 3.5, 6.148], [7.404, 2.807, 6.084], [4.726, 8.61, 7.149], [8.807, 0.345, 8.596], [3.287, 2.171, 5.241], [5.095, 0.895, 15.418], [3.953, 1.818, 8.296], [2.553, 3.683, 11.789], [2.821, 0.724, 5.788], [4.518, 5.389, 11.917], [9.991, 2.781, 5.628], [5.436, 1.868, 11.953], [9.069, 2.975, 8.098], [6.524, 0.142, 15.16], [6.768, 6.92, 7.348], [9.789, 1.638, 8.655], [0.836, 6.633, 6.608], [1.921, 2.49, 12.65], [7.237, 9.408, 7.102], [4.612, 9.984, 11.185], [10.081, 1.972, 10.194], [3.839, 3.654, 18.256], [3.229, 7.18, 5.534], [1.272, 0.677, 5.274], [9.43, 4.445, 11.195], [6.961, 0.462, 13.557], [6.116, 8.695, 9.346], [1.002, 1.544, 19.537], [9.047, 5.118, 20.178], [6.292, 1.644, 19.863], [10.121, 5.187, 23.766], [2.064, 5.192, 23.805], [7.632, 3.444, 21.997], [2.671, 1.905, 18.445], [0.916, 10.437, 23.386], [8.983, 1.702, 20.163], [10.158, 3.436, 21.808], [2.065, 8.686, 23.805], [3.565, 0.052, 18.204], [4.866, 5.198, 23.747], [10.332, 10.425, 19.772], [3.496, 8.691, 22.27], [10.276, 3.467, 19.677], [2.474, 5.278, 18.56], [3.778, 8.656, 20.071], [4.867, 1.698, 23.748], [1.061, 5.184, 20.013], [10.158, 6.938, 21.809], [4.907, 6.943, 21.788], [9.203, 0.115, 18.143], [3.779, 6.835, 18.078], [8.749, 5.194, 22.293], [1.115, 6.797, 18.056], [8.748, 1.694, 22.292], [0.916, 6.939, 23.387], [7.634, 6.946, 21.997], [6.157, 10.446, 23.38], [4.866, 8.696, 23.744], [9.777, 10.282, 15.957], [0.918, 3.438, 23.387], [2.378, 10.438, 21.987], [4.906, 3.442, 21.792], [9.002, 6.506, 18.112], [0.452, 1.415, 15.789], [3.787, 5.261, 20.177], [6.158, 3.445, 23.38], [6.801, 5.143, 16.175], [6.286, 8.635, 19.948], [7.306, 5.196, 23.81], [3.792, 1.79, 20.139], [2.38, 3.442, 21.99], [10.121, 8.694, 23.764], [7.767, 8.656, 18.315], [1.682, 5.579, 15.829], [2.068, 1.688, 23.805], [8.865, 3.342, 18.202], [6.158, 6.946, 23.377], [8.969, 8.609, 20.034], [9.601, 4.582, 15.844], [5.127, 6.997, 19.614], [7.642, 4.992, 17.981], [0.966, 8.815, 19.596], [3.498, 1.691, 22.273], [7.309, 1.698, 23.815], [7.63, 10.448, 21.998], [5.233, 3.416, 19.694], [7.306, 8.697, 23.811], [3.496, 5.193, 22.273], [5.098, 10.327, 19.656], [2.378, 6.941, 21.986], [8.748, 8.697, 22.291], [7.772, 0.809, 16.059], [6.305, 5.157, 19.498], [1.322, 9.574, 16.441], [4.905, 10.444, 21.792], [10.126, 1.688, 23.761], [10.156, 10.434, 21.806], [10.325, 6.851, 19.672], [7.68, 1.561, 18.35], [8.168, 8.346, 13.344], [8.986, 6.775, 14.464], [10.19, 6.687, 16.193], [0.286, 2.547, 12.515], [0.922, 3.465, 15.867], [6.338, 3.065, 17.758], [1.231, 3.6, 18.05], [8.011, 4.853, 14.384], [9.024, 8.529, 16.716], [2.45, 0.619, 15.323], [2.211, 2.596, 14.209], [9.625, 9.678, 14.143], [6.541, 10.3, 18.14], [5.078, 3.126, 15.923], [2.44, 8.625, 18.069], [6.508, 8.999, 15.149], [4.193, 5.01, 15.304], [5.581, 7.03, 15.748], [6.419, 7.217, 17.822], [2.422, 5.862, 13.355]]}, "structure_after_r2SCAN": {"cell_angstrom": [10.5, 10.5, 29.0], "elements": "Si O O O O O Si O O O O O Si Si O Si O O O Si O O O Si O Si Si Si O O Si Si O Si Si Si O O O Si Si O Si O O Si O O O O O Si O Si O O O O Si O Si O Si O O O O O O O O O O O O O O O Hf Hf O O O O O Hf Hf Hf Hf O O O O O O O Hf O Hf Hf O Hf O Hf Hf O O O O O Hf O O O O O O Hf O O O Hf O O Hf Hf O Hf O O Hf O Hf Hf O Hf O O O O O O Hf Hf Gd O Lu O Lu O O Gd O Lu O O O Lu Lu O O Lu O O", "tags": "11011111001111111000010010000111011000100000100000101010101000101110011111122212122121211121221121222221222111211212211212111112221221221112221111111111111111111111", "positions_angstrom": [[9.619, 2.7, 11.496], [3.66, 7.117, 15.188], [5.498, 1.942, 7.754], [5.763, 7.543, 11.64], [8.217, 2.172, 12.151], [3.711, 7.781, 9.904], [2.527, 6.812, 9.396], [3.099, 1.745, 16.342], [8.62, 5.064, 6.655], [3.021, 6.167, 7.961], [2.833, 0.989, 12.154], [7.008, 5.11, 11.337], [5.029, 8.449, 10.519], [6.824, 1.668, 12.91], [6.444, 6.134, 13.65], [5.904, 5.987, 12.139], [6.567, 2.731, 14.096], [2.45, 4.68, 5.752], [6.457, 4.384, 7.983], [3.416, 8.642, 6.216], [3.221, 0.674, 7.394], [8.352, 5.768, 9.159], [1.993, 8.897, 7.011], [6.089, 3.212, 6.932], [8.873, 6.947, 11.493], [8.752, 9.887, 7.277], [2.376, 6.126, 6.446], [6.188, 8.374, 7.766], [5.011, 3.895, 5.928], [3.885, 1.516, 9.845], [2.919, 5.076, 11.896], [4.239, 0.898, 11.295], [9.232, 0.253, 5.977], [8.485, 5.6, 10.768], [3.106, 5.626, 14.882], [0.744, 7.982, 7.538], [3.233, 3.182, 7.747], [9.786, 8.64, 7.449], [1.137, 7.594, 9.072], [7.53, 5.58, 7.77], [8.826, 3.444, 6.556], [0.48, 1.343, 7.594], [0.002, 1.269, 6.035], [3.533, 9.895, 5.185], [2.246, 5.812, 10.625], [3.462, 3.5, 6.148], [7.404, 2.807, 6.084], [4.726, 8.61, 7.149], [8.807, 0.345, 8.596], [3.287, 2.171, 5.241], [5.217, 0.562, 15.332], [3.953, 1.818, 8.296], [2.561, 3.521, 11.651], [2.821, 0.724, 5.788], [4.516, 5.245, 11.867], [9.991, 2.781, 5.628], [5.523, 1.668, 11.907], [9.069, 2.975, 8.098], [6.632, -0.208, 15.085], [6.768, 6.92, 7.348], [9.789, 1.638, 8.655], [0.836, 6.633, 6.608], [1.988, 2.356, 12.598], [7.237, 9.408, 7.102], [4.616, 9.84, 11.198], [10.134, 1.902, 10.188], [3.98, 3.24, 18.028], [3.229, 7.18, 5.534], [1.272, 0.677, 5.274], [9.43, 4.294, 11.225], [7.04, 0.139, 13.464], [6.126, 8.646, 9.35], [1.129, 1.116, 19.35], [9.158, 4.696, 19.977], [6.406, 1.242, 19.672], [10.25, 4.764, 23.55], [2.193, 4.77, 23.589], [7.761, 3.022, 21.781], [2.799, 1.478, 18.288], [1.045, 10.014, 23.17], [9.102, 1.296, 19.967], [10.288, 3.013, 21.593], [2.194, 8.263, 23.59], [3.72, -0.354, 18.073], [4.995, 4.776, 23.531], [10.461, 10.018, 19.581], [3.626, 8.268, 22.055], [10.402, 3.064, 19.479], [2.602, 4.88, 18.326], [3.911, 8.223, 19.871], [4.996, 1.275, 23.533], [1.172, 4.788, 19.78], [10.287, 6.516, 21.593], [5.036, 6.52, 21.573], [9.332, -0.259, 17.964], [3.963, 6.416, 17.877], [8.878, 4.771, 22.077], [1.287, 6.452, 17.89], [8.878, 1.272, 22.077], [1.046, 6.516, 23.172], [7.763, 6.523, 21.782], [6.286, 10.024, 23.165], [4.995, 8.273, 23.529], [9.948, 9.931, 15.85], [1.047, 3.015, 23.172], [2.507, 10.016, 21.772], [5.035, 3.019, 21.577], [9.201, 6.042, 17.912], [0.576, 1.042, 15.524], [3.894, 4.839, 19.963], [6.288, 3.022, 23.164], [6.99, 4.799, 16.04], [6.418, 8.232, 19.768], [7.435, 4.773, 23.594], [3.914, 1.416, 19.953], [2.51, 3.019, 21.775], [10.25, 8.272, 23.549], [7.905, 8.277, 18.139], [1.925, 5.097, 15.882], [2.197, 1.265, 23.589], [9.014, 2.937, 18.001], [6.288, 6.523, 23.162], [9.105, 8.199, 19.832], [9.797, 4.229, 15.603], [5.272, 6.582, 19.433], [7.776, 4.596, 17.851], [1.103, 8.443, 19.371], [3.627, 1.268, 22.058], [7.438, 1.275, 23.599], [7.76, 10.025, 21.783], [5.347, 3.015, 19.498], [7.435, 8.275, 23.595], [3.626, 4.771, 22.057], [5.247, 9.913, 19.474], [2.507, 6.518, 21.77], [8.878, 8.274, 22.076], [7.921, 0.428, 15.938], [6.417, 4.75, 19.342], [1.515, 9.28, 16.304], [5.034, 10.022, 21.576], [10.255, 1.265, 23.546], [10.286, 10.012, 21.59], [10.477, 6.456, 19.468], [7.807, 1.178, 18.181], [8.252, 8.08, 13.292], [9.114, 6.456, 14.367], [10.333, 6.285, 16.051], [0.347, 2.404, 12.526], [1.012, 3.06, 15.764], [6.482, 2.695, 17.606], [1.369, 3.163, 17.908], [8.158, 4.508, 14.198], [9.245, 8.139, 16.606], [2.534, 0.27, 15.114], [2.357, 2.462, 14.134], [9.796, 9.336, 14.052], [6.691, 9.901, 17.981], [5.148, 2.756, 15.842], [2.619, 8.222, 17.893], [6.607, 8.652, 15.113], [4.395, 4.665, 15.157], [5.702, 6.616, 15.672], [6.611, 6.798, 17.692], [2.426, 5.56, 13.36]]}, "run_times": ["melt and quench of 2 cells with the learned potential PET-MAD, 64 runs (164 atoms): 4,223 to 5,994 s each on 4 vCPUs (AMD EPYC).", "r²SCAN relaxation in VASP, 128 runs (164 atoms): 2,207 to 19,687 s each on 16 vCPUs (AMD EPYC, Intel Xeon).", "HSE06 single point in VASP, 4 runs (164 atoms): 1,446 to 2,193 s each on 16 vCPUs (AMD EPYC)."]}